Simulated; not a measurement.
{"material": "amorphous Sn₀.₈Al₀.₂O₁.₉ on Si₃Ge", "family": "amorphous insulators on silicon, germanium and other cubic channels", "design": {"channel": "Si3Ge", "host": "Sn", "guest": "Al", "share": 0.2, "nitrogen": 0}, "what": "one periodic stack of amorphous Sn₀.₈Al₀.₂O₁.₉ and Si₃Ge(001), with two interfaces", "formula": "Al8Sn32Ge24O92Si64", "method": "A stack is periodic, with two abrupt interfaces on Si₃Ge(001), and has no native oxide, interlayer, hydrogen or fixed charge. The insulator has just enough extra anions to take the electrons of the faces' cut bonds. The channel is an unstrained, ordered cell of eight atoms, and not a random alloy. The insulator was melted and quenched between the faces by the learned potential PET-MAD, with every mass set to 25 u, under restraints that keep the channel whole, its back bonds free of anions, the anions apart and the film unpolarised. Then r²SCAN relaxed it for up to about eight steps at one k-point, with the channel's inner planes held, and lined up the two sides by the potentials at their atoms. The insulator's edges are medians over 6 cells of the glass alone, which PET-MAD quenched and r²SCAN relaxed. They are from PBE0 with 1/ε∞ of exact exchange, in one snapshot of PET-MAD's zero-point and 300 K vibrations. The channel's edges are HSE06's at r²SCAN's lattice, with the valence edge raised as spin–orbit coupling raises r²SCAN's. The code is our DFT code, but for the channel's lattice and spin–orbit shift and the glass's ε∞, which are VASP's.", "check_against_measurements": {"summary": "This method failed its check, against internal photoemission from one group on 12 channels and photoemission from seven groups on silicon. Between channels, a change in the insulator's conduction edge over the channel's valence edge was 0.68 eV off (root mean square), where 0.5 was allowed and predicting no change gives 0.70. A change of insulator was 0.69 eV off for electrons, against 0.64, and 0.87 for holes, against 0.92. Without silica, both were about twice as far off as predicting no change. Against internal photoemission, the conduction edges of insulators other than silica lay 0.5 eV too low on silicon, on average, and 0.5 eV too high on germanium. Barriers for holes were 0.7 eV too high on average, and Al₂O₃'s and HfO₂'s on silicon 0.9 to 2.3 eV too high. Nine of the alloy channels weren't compared, SiGe among them. The channel's gap, which the barrier for electrons subtracts, is unchecked, as are the density, the permittivity and the bonds.", "properties": {}}, "caveats": ["The potential feels no long-range field, and it sets where the ions near the interface end up, and so the interface's dipole. Melting eight pairs again in r²SCAN moved their mean barriers by up to 0.7 eV, and the standard errors leave that out.", "A stack has a gap if r²SCAN gives it over 0.3 eV at its one k-point. The others are averaged in, and the mean is unsound if they are the majority.", "By our own rule, a cell is partly crystallised if its cations' strongest Bragg peak is over half a perfect crystal's. Glassy ones have 0.15 to 0.4 of it, and some lie between.", "The hybrid's gaps of these glasses can miss those of real films by about 2 eV either way. Silica's is 9.9 eV against a measured 8.9 (Afanas'ev and Stesmans, 2000)."], "this_stack": {"electron_barrier_ev": -1.055, "hole_barrier_ev": 3.594, "r2scan_gap_at_one_k_point_ev": 0.399}, "mean_of_all_stacks": {"electron_barrier_ev": null, "hole_barrier_ev": null, "percent_with_a_gap": 30.0}, "partly_crystallised": false, "strongest_bragg_peak_of_the_cations": 0.227, "mean_atom_of_the_channel_faces": {"bonds_to_insulator_anions": 2.312, "bonds_to_insulator_cations": 0.062, "bonds_along_the_face": 0.0, "share_with_under_four_bonds": 0.0}, "largest_force_left_ev_angstrom": 1.197, "quench_ps": 14.1, "structure_from_learned_potential": {"lattice_angstrom": [[10.99, 0.0, 0.0], [0.0, 10.99, 0.0], [0.0, 0.0, 29.564]], "sites_fractional": [["Si", 0.0307, 0.0097, 0.4652], ["Si", 0.2255, 0.2264, 0.4694], ["Si", 0.0161, 0.5235, 0.4672], ["Si", 0.2163, 0.7342, 0.4749], ["Si", 0.554, 0.9838, 0.4794], ["Si", 0.7396, 0.204, 0.4706], ["Si", 0.5767, 0.4993, 0.4778], ["Si", 0.733, 0.7338, 0.4605], ["Ge", 0.1222, 0.3753, 0.424], ["Si", 0.3679, 0.1296, 0.4228], ["Ge", 0.1295, 0.8653, 0.4176], ["Si", 0.3569, 0.6489, 0.4215], ["Ge", 0.6338, 0.3554, 0.4218], ["Si", 0.883, 0.1168, 0.4211], ["Ge", 0.6283, 0.8768, 0.4165], ["Si", 0.8794, 0.6253, 0.4188], ["Si", 0.9991, 0.2507, 0.3741], ["Ge", 0.2542, 0.9997, 0.372], ["Si", 0.9979, 0.7482, 0.3712], ["Ge", 0.2513, 0.5017, 0.3751], ["Si", 0.4972, 0.2477, 0.3737], ["Ge", 0.7559, 0.0027, 0.3712], ["Si", 0.4958, 0.752, 0.3732], ["Ge", 0.752, 0.4957, 0.373], ["Si", 0.1236, 0.1264, 0.3253], ["Si", 0.3764, 0.3736, 0.3253], ["Si", 0.1236, 0.6264, 0.3253], ["Si", 0.3764, 0.8736, 0.3253], ["Si", 0.6236, 0.1264, 0.3253], ["Si", 0.8764, 0.3736, 0.3253], ["Si", 0.6236, 0.6264, 0.3253], ["Si", 0.8764, 0.8736, 0.3253], ["Si", 0.9986, 0.0014, 0.2798], ["Si", 0.2514, 0.2486, 0.2798], ["Si", 0.9986, 0.5014, 0.2798], ["Si", 0.2514, 0.7486, 0.2798], ["Si", 0.4986, 0.0014, 0.2798], ["Si", 0.7514, 0.2486, 0.2798], ["Si", 0.4986, 0.5014, 0.2798], ["Si", 0.7514, 0.7486, 0.2798], ["Ge", 0.1236, 0.3736, 0.2334], ["Si", 0.3764, 0.1264, 0.2334], ["Ge", 0.1236, 0.8736, 0.2334], ["Si", 0.3764, 0.6264, 0.2334], ["Ge", 0.6236, 0.3736, 0.2334], ["Si", 0.8764, 0.1264, 0.2334], ["Ge", 0.6236, 0.8736, 0.2334], ["Si", 0.8764, 0.6264, 0.2334], ["Si", 0.9986, 0.2486, 0.1859], ["Ge", 0.2514, 0.0014, 0.1859], ["Si", 0.9986, 0.7486, 0.1859], ["Ge", 0.2514, 0.5014, 0.1859], ["Si", 0.4986, 0.2486, 0.1859], ["Ge", 0.7514, 0.0014, 0.1859], ["Si", 0.4986, 0.7486, 0.1859], ["Ge", 0.7514, 0.5014, 0.1859], ["Si", 0.1236, 0.1264, 0.1394], ["Si", 0.3764, 0.3736, 0.1394], ["Si", 0.1236, 0.6264, 0.1394], ["Si", 0.3764, 0.8736, 0.1394], ["Si", 0.6236, 0.1264, 0.1394], ["Si", 0.8764, 0.3736, 0.1394], ["Si", 0.6236, 0.6264, 0.1394], ["Si", 0.8764, 0.8736, 0.1394], ["Si", 1.0, 0.0017, 0.0922], ["Si", 0.2525, 0.2432, 0.0908], ["Si", 0.0015, 0.4995, 0.0938], ["Si", 0.2556, 0.7459, 0.0927], ["Si", 0.5071, 0.9975, 0.0895], ["Si", 0.7515, 0.2448, 0.0936], ["Si", 0.4976, 0.5027, 0.0963], ["Si", 0.7528, 0.7488, 0.0942], ["Ge", 0.1085, 0.358, 0.0449], ["Si", 0.3824, 0.1226, 0.0408], ["Ge", 0.1137, 0.8568, 0.0466], ["Si", 0.4031, 0.6393, 0.0476], ["Ge", 0.6096, 0.3657, 0.0516], ["Si", 0.8915, 0.1426, 0.0462], ["Ge", 0.626, 0.8547, 0.0411], ["Si", 0.8912, 0.639, 0.0497], ["Si", 0.9513, 0.3062, 0.9793], ["Ge", 0.2616, 0.9695, 1.0], ["Si", 0.9992, 0.7841, 0.9762], ["Ge", 0.255, 0.5071, 0.0141], ["Si", 0.477, 0.2817, 0.9933], ["Ge", 0.7763, 0.9973, 0.0018], ["Si", 0.546, 0.6858, 0.9755], ["Ge", 0.7505, 0.4998, 0.0158], ["Al", 0.2355, 0.1783, 0.8448], ["O", 0.1318, 0.2212, 0.7986], ["Sn", 0.6612, 0.5688, 0.7365], ["O", 0.6503, 0.5816, 0.9775], ["Sn", 0.4892, 0.1022, 0.7038], ["O", 0.0977, 0.1516, 0.8781], ["O", 0.9447, 0.192, 0.9418], ["O", 0.6603, 0.4668, 0.5241], ["O", 0.5979, 0.6683, 0.6758], ["O", 0.8093, 0.1856, 0.7031], ["O", 0.9549, 0.4686, 0.5127], ["Sn", 0.2625, 0.8406, 0.6917], ["O", 0.0752, 0.7328, 0.6011], ["Sn", 0.8029, 0.5212, 0.6341], ["O", 0.0378, 0.5468, 0.7765], ["O", 0.6158, 0.4545, 0.6222], ["O", 0.5872, 0.94, 0.7084], ["O", 0.9275, 0.6701, 0.9541], ["Sn", 0.7772, 0.1494, 0.7657], ["O", 0.1353, 0.1368, 0.7189], ["O", 0.1897, 0.6061, 0.9735], ["Sn", 0.6006, 0.8407, 0.7746], ["O", 0.332, 0.017, 0.6844], ["O", 0.6198, 0.6376, 0.4673], ["Sn", 0.3993, 0.4472, 0.913], ["O", 0.0364, 0.4066, 0.8611], ["Al", 0.5266, 0.0956, 0.8184], ["O", 0.5275, 0.463, 0.8642], ["O", 0.9932, 0.5249, 0.6467], ["O", 0.2122, 0.0309, 0.5843], ["O", 0.8421, 0.284, 0.8052], ["O", 0.6618, 0.857, 0.6071], ["O", 0.7844, 0.4869, 0.6986], ["O", 0.5115, 0.6645, 0.5852], ["O", 0.7794, 0.3301, 0.8916], ["O", 0.8259, 0.5593, 0.8658], ["O", 0.9284, 0.9034, 0.5984], ["O", 0.2884, 0.2347, 0.6277], ["O", 0.2861, 0.2551, 0.519], ["Al", 0.8163, 0.4206, 0.5372], ["O", 0.8285, 0.5902, 0.5709], ["O", 0.2259, 0.6568, 0.704], ["O", 0.5794, 0.1486, 0.7608], ["O", 0.8193, 0.0966, 0.8691], ["Sn", 0.8429, 0.9254, 0.8373], ["O", 0.4407, 0.52, 0.6996], ["O", 0.9127, 0.7855, 0.7967], ["O", 0.5923, 0.7985, 0.943], ["O", 0.3814, 0.7783, 0.6422], ["Sn", 0.36, 0.6147, 0.7507], ["O", 0.4623, 0.0306, 0.5955], ["O", 0.4264, 0.0526, 0.4667], ["O", 0.981, 0.909, 0.8774], ["Sn", 0.8041, 0.7756, 0.5726], ["O", 0.503, 0.2882, 0.5707], ["O", 0.7835, 0.5529, 0.7873], ["O", 0.0243, 0.4148, 0.9526], ["O", 0.817, 0.3618, 0.5956], ["Sn", 0.4525, 0.3459, 0.8169], ["O", 0.1277, 0.1164, 0.4789], ["O", 0.5927, 0.417, 0.779], ["O", 0.8178, 0.3686, 0.9871], ["O", 0.5304, 0.6606, 0.7747], ["Sn", 0.3873, 0.3633, 0.6641], ["Sn", 0.6684, 0.1769, 0.9051], ["Al", 0.4616, 0.6304, 0.6449], ["Al", 0.9806, 0.8091, 0.6489], ["O", 0.8329, 0.7198, 0.6418], ["O", 0.9954, 0.7365, 0.7052], ["O", 0.4433, 0.4989, 0.5027], ["Sn", 0.7194, 0.426, 0.8339], ["O", 0.7132, 0.9936, 0.7941], ["O", 0.6735, 0.8154, 0.8432], ["Sn", 0.1061, 0.8908, 0.5629], ["O", 0.9184, 0.9175, 0.9716], ["O", 0.4376, 0.6228, 0.9424], ["O", 0.55, 0.0432, 0.8788], ["O", 0.9991, 0.9385, 0.5119], ["O", 0.3499, 0.8582, 0.969], ["O", 0.5327, 0.2722, 0.9415], ["O", 0.5297, 0.8866, 0.5191], ["O", 0.3731, 0.4978, 0.6177], ["Sn", 0.0623, 0.565, 0.7084], ["Sn", 0.7012, 0.8219, 0.6744], ["O", 0.6506, 0.0944, 0.4905], ["O", 0.7967, 0.2743, 0.5127], ["Sn", 0.9649, 0.5392, 0.9093], ["Al", 0.9697, 0.8579, 0.7459], ["Sn", 0.038, 0.0214, 0.9251], ["O", 0.6944, 0.0725, 0.9588], ["O", 0.0399, 0.6432, 0.8583], ["Sn", 0.2051, 0.2951, 0.7448], ["O", 0.3726, 0.8114, 0.7452], ["O", 0.3802, 0.1738, 0.8109], ["Sn", 0.5346, 0.8637, 0.8856], ["O", 0.7273, 0.1054, 0.615], ["O", 0.7319, 0.7591, 0.7384], ["Sn", 0.4852, 0.8525, 0.5832], ["O", 0.1122, 0.8211, 0.9414], ["O", 0.1362, 0.8959, 0.7516], ["O", 0.1191, 0.9111, 0.6575], ["O", 0.3567, 0.8153, 0.8742], ["Sn", 0.1642, 0.5269, 0.8319], ["O", 0.2654, 0.561, 0.8889], ["O", 0.5368, 0.2423, 0.6627], ["O", 0.2365, 0.8059, 0.5231], ["Sn", 0.3591, 0.1587, 0.5684], ["Sn", 0.6567, 0.2681, 0.6094], ["Sn", 0.178, 0.0937, 0.6514], ["O", 0.9457, 0.0201, 0.7764], ["Sn", 0.2917, 0.8586, 0.8073], ["Sn", 0.2724, 0.7245, 0.9311], ["O", 0.2587, 0.6754, 0.8039], ["Sn", 0.5024, 0.4828, 0.566], ["O", 0.4706, 0.9372, 0.8078], ["O", 0.211, 0.0158, 0.8203], ["O", 0.5988, 0.2363, 0.8415], ["Sn", 0.9401, 0.2471, 0.8674], ["O", 0.2989, 0.4424, 0.7858], ["O", 0.3683, 0.3893, 0.9784], ["Al", 0.9127, 0.6262, 0.8143], ["O", 0.7798, 0.7937, 0.5078], ["O", 0.1769, 0.4172, 0.6986], ["O", 0.1175, 0.6244, 0.4859], ["O", 0.317, 0.319, 0.87], ["Al", 0.1082, 0.055, 0.7724], ["O", 0.8752, 0.922, 0.6878], ["O", 0.371, 0.2584, 0.7209], ["O", 0.0202, 0.1576, 0.6313], ["Sn", 0.8718, 0.0845, 0.6525], ["O", 0.182, 0.0647, 0.9608], ["Sn", 0.0957, 0.5468, 0.5851]]}, "structure_after_r2scan": {"lattice_angstrom": [[10.99, 0.0, 0.0], [0.0, 10.99, 0.0], [0.0, 0.0, 29.564]], "sites_fractional": [["Si", 0.0307, 0.0132, 0.4641], ["Si", 0.2249, 0.2301, 0.4685], ["Si", 0.011, 0.5268, 0.4663], ["Si", 0.2126, 0.7366, 0.4734], ["Si", 0.5524, 0.9923, 0.4799], ["Si", 0.7397, 0.2128, 0.4716], ["Si", 0.5746, 0.5056, 0.4784], ["Si", 0.7337, 0.737, 0.4599], ["Ge", 0.1199, 0.3782, 0.4241], ["Si", 0.3659, 0.1349, 0.4214], ["Ge", 0.1292, 0.8689, 0.4158], ["Si", 0.3569, 0.6503, 0.4213], ["Ge", 0.6304, 0.3605, 0.4222], ["Si", 0.881, 0.1215, 0.4212], ["Ge", 0.6278, 0.8813, 0.4176], ["Si", 0.8783, 0.6288, 0.418], ["Si", 0.9996, 0.2516, 0.3738], ["Ge", 0.2562, 0.0031, 0.3712], ["Si", 0.9986, 0.749, 0.3704], ["Ge", 0.2513, 0.5024, 0.3751], ["Si", 0.4974, 0.2486, 0.3734], ["Ge", 0.7559, 0.0049, 0.3711], ["Si", 0.4973, 0.7541, 0.3737], ["Ge", 0.7516, 0.4969, 0.373], ["Si", 0.1236, 0.1264, 0.3253], ["Si", 0.3764, 0.3736, 0.3253], ["Si", 0.1236, 0.6264, 0.3253], ["Si", 0.3764, 0.8736, 0.3253], ["Si", 0.6236, 0.1264, 0.3253], ["Si", 0.8764, 0.3736, 0.3253], ["Si", 0.6236, 0.6264, 0.3253], ["Si", 0.8764, 0.8736, 0.3253], ["Si", 0.9986, 0.0014, 0.2798], ["Si", 0.2514, 0.2486, 0.2798], ["Si", 0.9986, 0.5014, 0.2798], ["Si", 0.2514, 0.7486, 0.2798], ["Si", 0.4986, 0.0014, 0.2798], ["Si", 0.7514, 0.2486, 0.2798], ["Si", 0.4986, 0.5014, 0.2798], ["Si", 0.7514, 0.7486, 0.2798], ["Ge", 0.1236, 0.3736, 0.2334], ["Si", 0.3764, 0.1264, 0.2334], ["Ge", 0.1236, 0.8736, 0.2334], ["Si", 0.3764, 0.6264, 0.2334], ["Ge", 0.6236, 0.3736, 0.2334], ["Si", 0.8764, 0.1264, 0.2334], ["Ge", 0.6236, 0.8736, 0.2334], ["Si", 0.8764, 0.6264, 0.2334], ["Si", 0.9986, 0.2486, 0.1859], ["Ge", 0.2514, 0.0014, 0.1859], ["Si", 0.9986, 0.7486, 0.1859], ["Ge", 0.2514, 0.5014, 0.1859], ["Si", 0.4986, 0.2486, 0.1859], ["Ge", 0.7514, 0.0014, 0.1859], ["Si", 0.4986, 0.7486, 0.1859], ["Ge", 0.7514, 0.5014, 0.1859], ["Si", 0.1236, 0.1264, 0.1394], ["Si", 0.3764, 0.3736, 0.1394], ["Si", 0.1236, 0.6264, 0.1394], ["Si", 0.3764, 0.8736, 0.1394], ["Si", 0.6236, 0.1264, 0.1394], ["Si", 0.8764, 0.3736, 0.1394], ["Si", 0.6236, 0.6264, 0.1394], ["Si", 0.8764, 0.8736, 0.1394], ["Si", 0.9954, 0.0061, 0.0935], ["Si", 0.2521, 0.2443, 0.0914], ["Si", 0.0053, 0.4992, 0.0915], ["Si", 0.2538, 0.7467, 0.0929], ["Si", 0.5071, 0.9958, 0.0889], ["Si", 0.7462, 0.2481, 0.0945], ["Si", 0.4881, 0.5079, 0.0965], ["Si", 0.7566, 0.7501, 0.091], ["Ge", 0.1092, 0.354, 0.0432], ["Si", 0.38, 0.1229, 0.0409], ["Ge", 0.1136, 0.8666, 0.0493], ["Si", 0.391, 0.6381, 0.0444], ["Ge", 0.5962, 0.3653, 0.0536], ["Si", 0.8826, 0.1443, 0.0467], ["Ge", 0.6254, 0.8544, 0.0381], ["Si", 0.8792, 0.6208, 0.043], ["Si", 0.9361, 0.2959, 0.9859], ["Ge", 0.2579, 0.9736, 0.0003], ["Si", 0.0089, 0.8079, 0.9818], ["Ge", 0.2433, 0.5055, 0.0108], ["Si", 0.4678, 0.2847, 0.9934], ["Ge", 0.7688, 0.0023, 0.0035], ["Si", 0.5419, 0.6914, 0.9777], ["Ge", 0.7309, 0.4882, 0.013], ["Al", 0.2347, 0.1856, 0.8473], ["O", 0.1272, 0.2281, 0.8016], ["Sn", 0.6726, 0.5853, 0.7429], ["O", 0.6437, 0.5813, 0.974], ["Sn", 0.4827, 0.1107, 0.6945], ["O", 0.0943, 0.1662, 0.8806], ["O", 0.9379, 0.1945, 0.943], ["O", 0.6579, 0.4776, 0.5246], ["O", 0.6017, 0.6766, 0.6791], ["O", 0.8246, 0.2224, 0.7224], ["O", 0.946, 0.4753, 0.5109], ["Sn", 0.257, 0.8477, 0.6929], ["O", 0.091, 0.7431, 0.6062], ["Sn", 0.8018, 0.5365, 0.6369], ["O", 0.0256, 0.5653, 0.7826], ["O", 0.6152, 0.479, 0.6243], ["O", 0.579, 0.9471, 0.7092], ["O", 0.9339, 0.6739, 0.9805], ["Sn", 0.7188, 0.2328, 0.7751], ["O", 0.1195, 0.144, 0.7218], ["O", 0.1755, 0.5908, 0.9636], ["Sn", 0.5944, 0.8551, 0.7745], ["O", 0.3169, 0.026, 0.6858], ["O", 0.6191, 0.641, 0.4642], ["Sn", 0.4048, 0.4524, 0.9127], ["O", 0.0457, 0.421, 0.8706], ["Al", 0.5247, 0.0963, 0.8166], ["O", 0.5342, 0.468, 0.8623], ["O", 0.9909, 0.5401, 0.6487], ["O", 0.2017, 0.0357, 0.5861], ["O", 0.8393, 0.3289, 0.8147], ["O", 0.6595, 0.8688, 0.6078], ["O", 0.8017, 0.514, 0.704], ["O", 0.5108, 0.6774, 0.5872], ["O", 0.7667, 0.341, 0.8989], ["O", 0.8418, 0.5766, 0.8793], ["O", 0.9302, 0.8962, 0.5937], ["O", 0.2689, 0.2479, 0.6278], ["O", 0.2809, 0.2644, 0.5179], ["Al", 0.8131, 0.4303, 0.5395], ["O", 0.8258, 0.5984, 0.5723], ["O", 0.2103, 0.6678, 0.708], ["O", 0.5504, 0.1656, 0.756], ["O", 0.8161, 0.1209, 0.8682], ["Sn", 0.8336, 0.9555, 0.8341], ["O", 0.4262, 0.5357, 0.6986], ["O", 0.9106, 0.7945, 0.8046], ["O", 0.5882, 0.8024, 0.9431], ["O", 0.3801, 0.7838, 0.6463], ["Sn", 0.355, 0.6256, 0.7522], ["O", 0.4575, 0.0485, 0.6052], ["O", 0.4256, 0.0564, 0.4636], ["O", 0.9578, 0.9247, 0.8803], ["Sn", 0.7966, 0.7818, 0.5733], ["O", 0.5008, 0.305, 0.5702], ["O", 0.7738, 0.5828, 0.8005], ["O", 0.0036, 0.4135, 0.9614], ["O", 0.8098, 0.3734, 0.5984], ["Sn", 0.4525, 0.3502, 0.8134], ["O", 0.127, 0.1198, 0.4773], ["O", 0.6164, 0.4098, 0.7756], ["O", 0.7965, 0.3492, 0.9898], ["O", 0.5297, 0.6659, 0.7761], ["Sn", 0.3574, 0.3814, 0.6665], ["Sn", 0.6652, 0.183, 0.9063], ["Al", 0.465, 0.6382, 0.6477], ["Al", 0.9709, 0.8293, 0.6513], ["O", 0.8293, 0.7308, 0.643], ["O", 0.9832, 0.7559, 0.7093], ["O", 0.4405, 0.5116, 0.5026], ["Sn", 0.7215, 0.4589, 0.8477], ["O", 0.6918, 0.0306, 0.7957], ["O", 0.6689, 0.8347, 0.842], ["Sn", 0.1037, 0.8923, 0.5628], ["O", 0.9204, 0.9298, 0.9743], ["O", 0.4334, 0.6277, 0.9431], ["O", 0.545, 0.0543, 0.8796], ["O", 0.0008, 0.9394, 0.5098], ["O", 0.3404, 0.8542, 0.9718], ["O", 0.5281, 0.2813, 0.9417], ["O", 0.526, 0.9054, 0.5224], ["O", 0.3665, 0.5108, 0.6171], ["Sn", 0.0438, 0.5797, 0.7134], ["Sn", 0.6981, 0.8357, 0.676], ["O", 0.6484, 0.1039, 0.4894], ["O", 0.7933, 0.2831, 0.5141], ["Sn", 0.9934, 0.5563, 0.9218], ["Al", 0.9817, 0.8574, 0.7566], ["Sn", 0.0308, 0.0336, 0.9249], ["O", 0.6904, 0.0676, 0.9574], ["O", 0.0513, 0.6571, 0.8662], ["Sn", 0.1885, 0.3041, 0.7466], ["O", 0.372, 0.817, 0.7458], ["O", 0.3776, 0.177, 0.814], ["Sn", 0.5324, 0.8746, 0.8867], ["O", 0.7041, 0.134, 0.6368], ["O", 0.7321, 0.7759, 0.7413], ["Sn", 0.4795, 0.869, 0.5871], ["O", 0.1036, 0.8171, 0.9393], ["O", 0.144, 0.9015, 0.7561], ["O", 0.1078, 0.9223, 0.6625], ["O", 0.3526, 0.8272, 0.876], ["Sn", 0.1633, 0.5356, 0.8337], ["O", 0.2807, 0.57, 0.8852], ["O", 0.5148, 0.2752, 0.6631], ["O", 0.2331, 0.8075, 0.5213], ["Sn", 0.352, 0.1708, 0.5707], ["Sn", 0.6439, 0.29, 0.6136], ["Sn", 0.1632, 0.1021, 0.6531], ["O", 0.9493, 0.0104, 0.7792], ["Sn", 0.2863, 0.8685, 0.8085], ["Sn", 0.2708, 0.7269, 0.9293], ["O", 0.2523, 0.6871, 0.8048], ["Sn", 0.4981, 0.4988, 0.567], ["O", 0.4619, 0.9428, 0.809], ["O", 0.2041, 0.0243, 0.8247], ["O", 0.603, 0.2385, 0.8363], ["Sn", 0.9372, 0.2697, 0.8737], ["O", 0.2975, 0.4525, 0.7863], ["O", 0.3599, 0.3913, 0.9781], ["Al", 0.9135, 0.6441, 0.8263], ["O", 0.7766, 0.7943, 0.508], ["O", 0.1578, 0.4296, 0.7015], ["O", 0.1143, 0.6275, 0.4836], ["O", 0.3214, 0.3277, 0.8707], ["Al", 0.1031, 0.0643, 0.7763], ["O", 0.8582, 0.941, 0.6815], ["O", 0.349, 0.2692, 0.7205], ["O", 0.0017, 0.1668, 0.6365], ["Sn", 0.8584, 0.121, 0.67], ["O", 0.1808, 0.0637, 0.9592], ["Sn", 0.1039, 0.5609, 0.591]]}, "definitions": "The barrier for holes is the channel's valence edge less the insulator's, and that for electrons is the insulator's conduction edge less the channel's. By our own rule, the glass's valence edge passes over one filled level for every 20 anions, which in oxides usually puts it 0.2 to 0.7 eV under the highest, and with nitrogen can put it further. Its conduction edge passes over up to as many empty levels that are spread over fewer than ten atoms.", "notes_on_the_results": {"why_null": "Most of this design's stacks have no gap, so charge can cross their interfaces and pin the line-up. The mean barriers are left null, as are those of each stack with no gap."}, "run_times": ["r²SCAN and HSE06 on the channel's crystal in our DFT code (8 atoms): 120 s on 16 vCPUs (Intel Xeon).", "melt, quench and vibrations of the glass with PET-MAD, 6 runs (116 atoms): 1,803 to 2,078 s each on 4 vCPUs (AMD EPYC).", "r²SCAN relaxation of the glass in our DFT code, 6 runs (116 atoms): 131 to 1,586 s each on 16 vCPUs (AMD EPYC, Intel Xeon).", "levels of the glass in our DFT code, once with HSE06 and twice with dielectric-dependent PBE0, 6 runs (116 atoms): 427 to 1,094 s each on 16 vCPUs (AMD EPYC, Intel Xeon).", "melt and quench of the insulator on the channel with PET-MAD, 10 runs (220 atoms): 966 to 1,546 s each on 16 vCPUs (AMD EPYC).", "r²SCAN relaxation of the stack in our DFT code, 10 runs (220 atoms): 226 to 563 s each on 16 vCPUs (AMD EPYC, Intel Xeon)."]}